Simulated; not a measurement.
{"formula": "YNb3S6", "space_group": "P6_3/mcm", "property": "surface energy and band edges", "of": {"face": "(1 0 -1 1)", "terminations": ["Nb, with S at 0.23 Å, S at 0.54 Å, Nb at 0.79 Å, S at 1.06 Å and Y at 1.18 Å beneath it as cut", "S, with S at 0.31 Å, Nb at 0.56 Å and S at 0.83 Å beneath it as cut"]}, "method": {"name": "r²SCAN on a slab, with HSE06 for the band edges that are marked so", "program": "dft", "known_error": "In our tests on ten faces, ionisation energies were on average 0.4 eV off in HSE06 and 0.8 in r²SCAN, and up to 1.1 and 1.7 too low (MgO), and seven faces' affinities 0.3 and 0.4 eV off on average, and up to 0.9 and 1.2; the surface energy is untested."}, "notes": ["The band edges given are the crystal's own.", "The surface stress is rough: in our test on one face of a metal, it went from 0.8 to 1.9 N/m with the mesh and the thickness.", "The cut breaks 10.5 Nb–S (2.49 to 2.51 Å) and 2.3 Y–S (2.71 Å) bonds per nm², besides 9.4 Nb–Nb (3.36 Å) contacts, for the two new faces together.", "The slab's two sides differ, so its energy and stress are their means, and any pair of numbers is in the order of the terminations.", "The slab is bare and stoichiometric. A learned potential (PET-OMat) chose its cut and starting positions, from which r²SCAN relaxed it, with its middle held. A reconstruction may have been missed."], "caution": "Some of these results are doubtful; see the notes after them.", "values": {"mean_surface_energy_J_per_m2": 1.43, "ionisation_energy_eV": [3.85, 4.66], "electron_affinity_eV": [3.33, 4.14], "ionisation_energy_hse06_eV": [4.0, 4.82], "electron_affinity_hse06_eV": [3.15, 3.97], "work_function_eV": [3.78, 4.59], "mean_tensile_surface_stress_averaged_over_directions_N_per_m": 1.1, "outer_atoms_move_out_from_slab_middle_A": [{"Nb": -0.38}, {"S": 0.03}]}, "structure": {"cell": {"a": 5.821, "c": 13.78}, "sites": [["Y", "2b", 0, 0, 0], ["Nb", "2a", 0, 0, 0.25], ["Nb", "4c", "1/3", "2/3", 0.25], ["S", "12k", 0.3374, 0, 0.136]], "relaxed_in": "r²SCAN", "starting_structure": "a guess, made by putting other elements into another crystal's structure, and relaxing or resizing it with learned potentials", "slab": {"atoms": 100, "thickness_A": 23.7, "surface_cell": {"a": 5.82, "b": 14.96, "gamma": 78.8}}}, "ground_state": {"method": "r²SCAN", "program": "dft", "energy_above_hull_meV_per_atom": 0, "magnetic_order": "none"}, "notes_on_the_results": {"notes": ["The slab has no gap, because its faces have states of their own or charge passes between them. Moments or a larger reconstruction could open a gap and lower the energy.", "HSE06 was run on a mesh that is coarse for a slab with no gap, so its band edges are less sure.", "Another cut of this face gives 1.43 J/m².", "The remaining notes are on the crystal's structure and ground state.", "At its size, the gap in r²SCAN is typically 20 to 40% too narrow, by our tests, and can be under half the real one."]}, "run_times": {"this_property": ["The learned potential PET-OMat, first guess at the structure, which DFT may not use (20 atoms): 16 s on 4 vCPUs (AMD EPYC).", "The learned potential PET-OMat, screening and relaxations of candidate slabs, 4 runs: from 61 s (at most 128 atoms, 1 face) to 7.2 min (at most 128 atoms, 13 faces) on 16 vCPUs, summing to 13 min.", "r²SCAN relaxation in a fixed cell, 10 runs (cell with vacuum): from 26 s (40 atoms, 12 k-points, 5 steps) to 6.2 min (120 atoms, 14 k-points, 9 steps) on 16 vCPUs, summing to 22 min.", "r²SCAN relaxation in a fixed cell (200 atoms, 14 k-points, cell with vacuum, 6 steps): 6.4 min on 32 vCPUs (AMD EPYC).", "r²SCAN single point, 18 runs: from 11 s (40 atoms, 45 k-points) to 8.4 min (200 atoms, 20 k-points, cell with vacuum) on 16 vCPUs, summing to 34 min.", "r²SCAN single point, 2 runs (20 atoms): 31 s (105 k-points) and 33 s (80 k-points) on 4 vCPUs (AMD EPYC).", "r²SCAN single point with band energies, 2 runs (80 atoms, bands at 18 k-points, cell with vacuum): 68 s (15 k-points) and 1.7 min (60 k-points) on 16 vCPUs (AMD EPYC).", "r²SCAN single point with band energies, 2 runs (20 atoms, bands at 1 k-point): 13 s (50 k-points) and 14 s (75 k-points) on 4 vCPUs (AMD EPYC).", "HSE06 single point with band energies (20 atoms, 50 k-points, bands at 1 k-point): 29 s on 16 vCPUs (AMD EPYC).", "HSE06 single point (20 atoms, 50 k-points): 68 s on 16 vCPUs (AMD EPYC).", "HSE06 single point, 4 runs (cell with vacuum): from 99 s (40 atoms, 8 k-points) to 13 min (120 atoms, 4 k-points) on 16 vCPUs (AMD EPYC), summing to 22 min.", "Together these used 29 vCPU-hours.", "These runs were for 4 cuts of its faces together."]}}